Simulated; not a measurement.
{"formula": "Zn2NiTa2O8", "space_group": "C2/c", "property": "effective masses", "method": {"name": "r²SCAN+U without spin–orbit coupling or phonons, as the bare bands' conductivity masses, averaged over each edge's carriers at 300 K", "program": "The DFT code and BoltzTraP2 26.3.1"}, "notes": ["A carrier's mass is the harmonic mean over directions.", "The distance to the next band is the least at one k-point, among the states within 0.1 eV of the edge.", "A density-of-states mass is that of one band with both spins which would hold as many carriers.", "The moments are held in their order, which a real crystal may have lost at 300 K. Another order, even of nearly the same energy, can halve or double a heavy mass.", "These masses can depend strongly on the U, and with the same U two codes differed by a quarter in one of our tests. Real carriers in such a crystal may hop as small polarons, which are left out.", "Coordinates of k are in the reciprocal axes of the conventional cell.", "The remaining notes are on the crystal's structure and ground state.", "In our tests on oxides of divalent Mn or Ni, the gap in r²SCAN with a U was mostly too narrow, by up to 1.8 eV.", "r²SCAN+U can choose the wrong magnetic order, or give one to a crystal that really has none."], "caution": "Some of these results are doubtful; see the notes after them.", "values": {"electron_mass_mₑ": 3.3, "electron_masses_by_direction_mₑ": {"along c": 1.9, "along b": 3.4, "along a": 12}, "electron_density_of_states_mass_mₑ": 2.1, "effective_density_of_conduction_states_at_300_K_per_cm3": 7.7e+19, "conduction_bottom_at": "Γ", "distance_to_the_next_conduction_band_of_its_spin_eV": 0.14, "distance_to_the_conduction_bottom_of_the_other_spin_eV": 0.52, "hole_mass_mₑ": 3.2, "hole_masses_by_direction_mₑ": {"at 17° from c": 2.8, "along b": 3.0, "at 17° from the normal to the bc plane": 4.3}, "hole_density_of_states_mass_mₑ": 2.8, "effective_density_of_valence_states_at_300_K_per_cm3": 1.2e+20, "valence_top_at": "near k = (0.09, 0, −0.31)", "distance_to_the_next_valence_band_of_its_spin_eV": 0.0, "distance_to_the_valence_top_of_the_other_spin_eV": 0.25}, "structure": {"cell": {"a": 18.934, "b": 5.855, "c": 5.199, "beta": 90.23}, "sites": [["Zn", "8f", 0.2194, 0.155, 0.2641], ["Ni", "4e", 0, 0.1402, 0.25], ["Ta", "8f", 0.1134, 0.339, 0.7611], ["O", "8f", 0.058, 0.121, 0.914], ["O", "8f", 0.068, 0.3843, 0.4229], ["O", "8f", 0.1785, 0.3992, 0.06], ["O", "8f", 0.1926, 0.1456, 0.634]], "relaxed_in": "r²SCAN+U (U = 2.4 eV on Ni)", "starting_structure": "a calculated one from the Materials Project"}, "ground_state": {"method": "r²SCAN+U", "program": "dft", "energy_above_hull_meV_per_atom": 9, "magnetic_order": "ferromagnetic", "kind_of_order_is_decided_in_this_method": false}, "notes_on_the_results": {"notes": ["The remaining notes are on the crystal's structure and ground state.", "The magnetic order is undecided, since the lowest states are too close to rank with confidence.", "The gap depends on the order: in r²SCAN+U and on the same k-points, another state, with opposed spins and no net moment, has a gap that is 0.17 eV wider."], "on_the_method": {"known_error": "We have no test on magnets or on bands as narrow as its electrons' and holes', whose masses depend strongly on the functional and the U, and whose real carriers often hop as small polarons."}}, "run_times": {"this_property": ["r²SCAN+U single point with band energies, 6 runs (26 atoms, 160 k-points, spin-polarised): from 25 s (bands at 1 k-point) to 1.9 min (bands at 320 k-points) on 16 vCPUs (AMD EPYC), summing to 7.5 min.", "BoltzTraP2, band interpolation and Boltzmann transport (26 atoms, 14 bands, 567 irreducible k-points): 14 s on 4 vCPUs (AMD EPYC).", "Together these used 2.0 vCPU-hours."]}}